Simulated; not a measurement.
{"formula": "SrYSi4N7", "space_group": "P6_3mc", "property": "electric field gradients and quadrupole couplings", "method": {"name": "r²SCAN", "program": "dft", "known_error": "In our tests on 74 crystals, 83 quadrupole couplings of various elements lay typically 10% from the measured ones, and within 25% four times in five, though small ones can be far off."}, "notes": ["The gradients are for atoms at rest. Vzz is the tensor's principal value of largest size. A coupling is the size of eQVzz/h, for the isotope's tabulated quadrupole moment Q (Stone, IAEA, INDC(NDS)-0833, 2021). A site's number counts its element's sites in the structure's order.", "The remaining notes are on the crystal's structure and ground state.", "The gap in r²SCAN is typically 20 to 30% too narrow, by our tests."], "structure": {"cell": {"a": 6.017, "c": 9.811}, "sites": [["Sr", "2b", "1/3", "2/3", 0], ["Y", "2b", "1/3", "2/3", 0.3697], ["Si", "2a", 0, 0, 0.4464], ["Si", "6c", 0.1738, 0.8262, 0.6792], ["N", "2a", 0, 0, 0.2557], ["N", "6c", 0.1527, 0.8473, 0.5066], ["N", "6c", 0.4882, 0.5118, 0.7311]], "relaxed_in": "r²SCAN", "starting_structure": "a calculated one from the Materials Project"}, "values": {"sites": {"Sr": {"Vzz_1e21_V_per_m2": 0.065, "asymmetry": 0.0, "isotope": "87Sr", "quadrupole_coupling_size_MHz": 0.478, "highest_NQR_line_MHz": 0.08}, "Y": {"Vzz_1e21_V_per_m2": -1.45, "asymmetry": 0.0}, "Si1": {"Vzz_1e21_V_per_m2": 3.98, "asymmetry": 0.0}, "Si2": {"Vzz_1e21_V_per_m2": 5.63, "asymmetry": 0.27}, "N1": {"Vzz_1e21_V_per_m2": -0.61, "asymmetry": 0.0, "Vzz_axis": "along c (towards a neighbouring Si)", "isotope": "14N", "quadrupole_coupling_size_MHz": 0.3, "highest_NQR_line_MHz": 0.225}, "N2": {"Vzz_1e21_V_per_m2": 2.68, "asymmetry": 0.15, "Vzz_axis": "at 48° to its shortest bond (to Si)", "isotope": "14N", "quadrupole_coupling_size_MHz": 1.33, "highest_NQR_line_MHz": 1.04}, "N3": {"Vzz_1e21_V_per_m2": 3.29, "asymmetry": 0.21, "Vzz_axis": "at right angles to c", "isotope": "14N", "quadrupole_coupling_size_MHz": 1.63, "highest_NQR_line_MHz": 1.3}}}, "ground_state": {"method": "r²SCAN", "program": "dft", "energy_above_hull_meV_per_atom": 0, "magnetic_order": "none"}, "notes_on_the_results": {"notes": ["By Löwdin's projections, N1's p orbital along the axis of Vzz holds 1.47 electrons, and the two across it 1.47 each on average; N2's p orbital along the axis of Vzz holds 1.42 electrons, and the two across it 1.57 each on average; N3's p orbital along the axis of Vzz holds 1.41 electrons, and the two across it 1.57 each on average. These counts move charge from anions to cations, so they compare only between sites with like neighbours, and to about 0.03 electron. So small an imbalance says little about the gradient."]}, "run_times": {"this_property": ["r²SCAN single point with electric field gradients (26 atoms, 144 k-points): 11 s on 4 vCPUs (AMD EPYC).", "r²SCAN single point (26 atoms, 144 k-points): 43 s on 4 vCPUs (AMD EPYC).", "Together these used 3.6 vCPU-minutes."]}}